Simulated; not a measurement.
{"formula": "YVSe2S2", "space_group": "P-1", "property": "relaxed structure and formation energy", "method": {"name": "r²SCAN+rVV10", "program": "dft", "known_error": "On layered crystals in our tests, it missed measured formation enthalpies by 0.08 eV per atom and volumes by 1.9% on average. Its competing phases and elements may have used any of our builds. Put on one zero, their energies agreed within 0.13 meV per atom in nine of ten, but about one magnetic run in fifty ended in another state."}, "notes": ["A learned potential took the relaxation's first steps, and DFT finished it. No distortion of lower symmetry was looked for, except any that an order of spins or orbitals brings, so the crystal may be unstable against one.", "The hull is built from a list of measured and predicted phases of these elements, in the same method. Most of those were relaxed by a learned potential and then loosely by DFT, which in a few left the potential's cell as it was.", "In our tests the cohesive energies of 22 transition metals missed by 0.4 eV per atom on average, and a compound carries its elements' errors in proportion.", "A label such as Se1 counts that element's sites, in the structure's order.", "Our list of phases has no other structure of this formula, so none was compared."], "caution": "Some of these results are doubtful; see the notes after them.", "values": {"formation_energy_eV_per_atom": -1.349, "energy_above_hull_meV_per_atom": 134, "cohesive_energy_eV_per_atom": 4.82, "band_gap_eV": 1.05, "gap_is_direct": false, "least_direct_gap_eV": 1.15, "density_g_per_cm3": 3.91, "volume_Å3_per_atom": 25.65, "magnetic_order": "none", "dimensions_of_bonding": 2, "is_polar": false, "nearest_neighbours_Å": {"V–S": 2.15, "V–Se": 2.23, "Y–S": 2.76}, "neighbours": {"Y": "4 S at 2.76 to 2.86 Å, 3 Se (1 at 2.86, 1 at 2.94 and 1 at 3.07 Å) and 1 V at 3.35 Å", "V": "2 S at 2.15 and 2.17 Å, 2 Se at 2.23 and 2.27 Å and 1 Y at 3.35 Å [VS₂Se₂ tetrahedron, angles 102 to 115°]", "Se1": "1 V at 2.27 Å and 2 Y at 2.94 and 3.07 Å", "Se2": "1 V at 2.23 Å and 1 Y at 2.86 Å", "S1": "1 V at 2.15 Å and 2 Y at 2.76 and 2.86 Å", "S2": "1 V at 2.17 Å and 2 Y at 2.81 and 2.82 Å"}, "lowest_mixture_of_other_formulas": [{"formula": "YSe2S", "space_group": "Cmcm", "share_of_atoms": 0.444, "formation_energy_eV_per_atom": -1.483, "structure_is_from": "Alexandria"}, {"formula": "V3S4", "space_group": "C2/m", "share_of_atoms": 0.389, "formation_energy_eV_per_atom": -1.323, "structure_is_from": "the Materials Project"}, {"formula": "Y8Se15", "space_group": "Amm2", "share_of_atoms": 0.16, "formation_energy_eV_per_atom": -1.936, "structure_is_by_analogy": true}, {"formula": "Se", "share_of_atoms": 0.007}], "energy_above_that_mixture_meV_per_atom": 134}, "structure": {"cell": {"a": 6.579, "b": 6.71, "c": 7.03, "alpha": 87.09, "beta": 90.16, "gamma": 83.24}, "sites": [["Y", "2i", 0.1976, 0.21, 0.0574], ["V", "2i", 0.2922, 0.7566, 0.8043], ["Se", "2i", 0.3952, 0.773, 0.111], ["Se", "2i", 0.4383, 0.256, 0.3887], ["S", "2i", 0.0799, 0.0216, 0.742], ["S", "2i", 0.1003, 0.5186, 0.7749]], "relaxed_in": "r²SCAN+rVV10", "before_relaxation": {"source": "a calculated one from the Open Quantum Materials Database", "space_group": "P-1", "cell": {"a": 6.624, "b": 6.78, "c": 7.459, "alpha": 88.3, "beta": 88.95, "gamma": 83.11}, "sites": [["Y", "2i", 0.1931, 0.2107, 0.054], ["V", "2i", 0.2997, 0.7551, 0.8177], ["Se", "2i", 0.3943, 0.7788, 0.1079], ["Se", "2i", 0.4276, 0.2598, 0.3679], ["S", "2i", 0.0852, 0.0151, 0.7564], ["S", "2i", 0.1114, 0.5153, 0.7909]]}}, "notes_on_the_results": {"notes": ["Through its 3 Se and 4 S, Y shares edges with 3 Y and 3 V, and a corner with 1 V. Through its 2 Se and 2 S, V shares edges with 3 Y, and a corner with 1 Y.", "The strongest bonds, judged by their lengths, form layers, and the shortest contact between those is S–S at 3.59 Å.", "The formation energy is relative to hcp Y (ferromagnetic in r²SCAN+rVV10, unlike the real metal; the moments lower that metal by about 40 meV per Y atom), bcc V, trigonal Se and orthorhombic S₈.", "No moments survive from a start with parallel spins.", "The band gap is indirect, from a point near k = (0.35, 0.05, 0.19) to the zone-boundary point k = (0, 0, 0.5). The least direct gap lies at Γ. Here k is in the reciprocal axes of the conventional cell.", "At its size, the gap in r²SCAN+rVV10 is typically 20 to 40% too narrow, by our tests, and can be under half the real one."]}, "run_times": {"relaxation_and_ground_state": ["The learned potential PET-OMat, first guess at the structure, which DFT may not use (12 atoms): 8 s on 4 vCPUs (AMD EPYC).", "r²SCAN+rVV10 single point (12 atoms, 36 k-points, spin-polarised): 10 s on 16 vCPUs (AMD EPYC).", "r²SCAN+rVV10 relaxation, 3 runs (12 atoms): from 9 s (36 k-points, 2 steps) to 13 s (36 k-points, 9 steps) on 16 vCPUs (AMD EPYC), summing to 33 s.", "r²SCAN+rVV10 single point with band energies, 2 runs (12 atoms, 36 k-points): 8 s (bands at 45 k-points) and 15 s (bands at 131 k-points) on 16 vCPUs (AMD EPYC).", "r²SCAN+rVV10 single point with band energies (12 atoms, 36 k-points, bands at 15 k-points): 18 s on 4 vCPUs (AMD EPYC).", "Together these used 19 vCPU-minutes."]}}